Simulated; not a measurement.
{"formula": "Ag3BSe4", "space_group": "Pmn2_1", "property": "relaxed structure and formation energy", "method": {"name": "r²SCAN", "program": "dft", "known_error": "On compounds other than oxides and halides in our tests, it missed measured formation enthalpies by 0.06 eV per atom and volumes by 1.6% on average. Its competing phases and elements may have used any of our builds. Put on one zero, their energies agreed within 0.13 meV per atom in nine of ten, but about one magnetic run in fifty ended in another state."}, "notes": ["DFT took every step of the relaxation. No distortion of lower symmetry was looked for, except any that an order of spins or orbitals brings, so the crystal may be unstable against one.", "The hull is built from a list of measured and predicted phases of these elements, in the same method. Most of those were relaxed by a learned potential and then loosely by DFT, which in a few left the potential's cell as it was.", "In our tests the cohesive energies of 22 transition metals missed by 0.4 eV per atom on average, and a compound carries its elements' errors in proportion.", "The states at the Fermi level are averaged over about 0.1 eV.", "A label such as Ag1 counts that element's sites, in the structure's order.", "The formation energy is relative to fcc Ag, α-rhombohedral B and trigonal Se.", "Our list of phases has no other structure of this formula, so none was compared."], "caution": "Some of these results are doubtful; see the notes after them.", "structure": {"cell": {"a": 7.643, "b": 6.665, "c": 6.967}, "sites": [["Ag", "2a", 0, 0.1007, 0], ["Ag", "4b", 0.2326, 0.6883, 0.0083], ["B", "2a", 0, 0.8197, 0.4682], ["Se", "2a", 0, 0.1097, 0.3718], ["Se", "2a", 0, 0.8034, 0.7618], ["Se", "4b", 0.2261, 0.6826, 0.3768]], "relaxed_in": "r²SCAN", "before_relaxation": {"source": "a calculated one from the Alexandria database", "space_group": "Pmn2_1", "cell": {"a": 7.803, "b": 6.869, "c": 6.889}, "sites": [["Ag", "2a", 0, 0.1198, 0], ["Ag", "4b", 0.2468, 0.6795, 0.0096], ["B", "2a", 0, 0.8212, 0.4833], ["Se", "2a", 0, 0.1035, 0.3814], ["Se", "2a", 0, 0.8066, 0.7833], ["Se", "4b", 0.2211, 0.6852, 0.3882]]}}, "values": {"formation_energy_eV_per_atom": -0.065, "energy_above_hull_meV_per_atom": 86, "cohesive_energy_eV_per_atom": 3.18, "band_gap_eV": 0.0, "states_at_fermi_level_per_eV_per_atom": 0.72, "unenhanced_sommerfeld_coefficient_mJ_per_K2_per_mol_of_atoms": 1.7, "density_g_per_cm3": 6.09, "volume_Å3_per_atom": 22.18, "magnetic_order": "none", "dimensions_of_bonding": 3, "is_polar": true, "nearest_neighbours_Å": {"B–Se": 2.05, "Ag–Se": 2.57}, "neighbours": {"Ag1": "4 Se (1 at 2.58, 1 at 2.59 and 2 at 2.68 Å) and 2 Ag at 3.27 Å [AgSe₄ tetrahedron, angles 102 to 131°]", "Ag2": "4 Se at 2.57 to 2.66 Å and 1 Ag at 3.27 Å [AgSe₄ tetrahedron, angles 97 to 131°]", "B": "4 Se (2 at 2.05 and 2 at 2.06 Å)", "Se1": "1 B at 2.05 Å and 3 Ag (1 at 2.59 and 2 at 2.63 Å)", "Se2": "1 B at 2.05 Å and 3 Ag (1 at 2.58 and 2 at 2.59 Å)", "Se3": "1 B at 2.06 Å and 3 Ag (1 at 2.57, 1 at 2.66 and 1 at 2.68 Å)"}, "lowest_mixture_of_other_formulas": [{"formula": "Ag8BSe6", "space_group": "Pmn2_1", "share_of_atoms": 0.625, "formation_energy_eV_per_atom": -0.145, "structure_is_by_analogy": true}, {"formula": "BSe2", "space_group": "P2_1/c", "share_of_atoms": 0.25, "formation_energy_eV_per_atom": -0.194, "structure_is_from": "the Materials Project"}, {"formula": "AgSe2", "space_group": "Pnnm", "share_of_atoms": 0.125, "formation_energy_eV_per_atom": -0.088, "structure_is_by_analogy": true}], "energy_above_that_mixture_meV_per_atom": 86, "lower_form_from_a_second_start": {"space_group": "Pmn2_1", "cell": {"a": 7.644, "b": 7.149, "c": 6.391}, "sites": [["Ag", "2a", 0, 0.1645, 0], ["Ag", "4b", 0.292, 0.7338, 0.1139], ["B", "2a", 0, 0.7948, 0.5758], ["Se", "2a", 0, 0.0482, 0.4185], ["Se", "2a", 0, 0.8123, 0.8975], ["Se", "4b", 0.2114, 0.6375, 0.4892]]}}, "notes_on_the_results": {"notes": ["Through its 4 Se, each Ag shares corners with 8 Ag (Ag–Se–Ag 79 to 112°) and 4 B. Through its 4 Se, B shares corners with 12 Ag.", "Started from a learned potential's guess instead, DFT relaxes the crystal into another form, with space group Pmn2_1 and 21.83 Å³ per atom, which is 4 meV per atom lower.", "Neighbours in that form: Ag1 has 4 Se (1 at 2.60, 2 at 2.62 and 1 at 2.80 Å) and 2 Ag at 3.02 Å [AgSe₄, with angles of 87, 101, 115 and 121°]. Ag2 has 4 Se at 2.55 to 2.77 Å and 2 Ag at 3.02 and 3.18 Å [AgSe₄, with angles of 91 to 140°]. B has 4 Se (2 at 2.05, 1 at 2.06 and 1 at 2.07 Å). Se1 has 1 B at 2.07 Å and 3 Ag (2 at 2.55 and 1 at 2.80 Å). Se2 has 1 B at 2.06 Å and 3 Ag (1 at 2.60 and 2 at 2.68 Å). Se3 has 1 B at 2.05 Å and 3 Ag (1 at 2.57, 1 at 2.62 and 1 at 2.77 Å).", "The other values and the later notes are of the crystal, and not of that form.", "No lower state came from starting with parallel or opposed spins."]}, "run_times": {"relaxation_and_ground_state": ["The learned potential PET-MAD, first guess at the structure, which DFT may not use (16 atoms): 13 s on 4 vCPUs (AMD EPYC).", "r²SCAN single point, 4 runs (16 atoms): from 26 s (96 k-points, light settings) to 74 s (36 k-points, spin-polarised) on 4 vCPUs (AMD EPYC), summing to 2.8 min.", "r²SCAN single point, 20 runs: from 16 s to 34 s (both of those: 16 atoms, 96 k-points, spin-polarised, light settings) on 16 vCPUs, summing to 8.0 min.", "r²SCAN relaxation, 3 runs (16 atoms): from 12 s (48 k-points, 4 steps) to 38 s (120 k-points, 7 steps) on 16 vCPUs (AMD EPYC), summing to 86 s.", "r²SCAN single point with band energies (16 atoms, 128 k-points, bands at 142 k-points): 36 s on 16 vCPUs (AMD EPYC).", "Together these used 2.9 vCPU-hours."]}}